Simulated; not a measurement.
{"formula": "Y5P4O", "space_group": "I4", "property": "orbital make-up of the electronic states", "method": {"name": "r²SCAN, with Löwdin's projections of the states", "program": "our DFT code", "known_error": "In our tests on 61 crystals, our DFT code and VASP agreed within 0.05 eV on a centre and 1 point on a share nine times in ten, but another choice of orbitals often changes a share by 10 to 60% of itself, and typically moves a centre by 0.1 eV, or by 0.3 for an early metal's d and 0.7 for a metal's p."}, "notes": ["Our DFT code projects the states on free atoms' orbitals, made orthogonal by Löwdin's method, and our own script averages over energy, so counts and shares are approximate.", "A shell's centre is the mean energy of the middle 80% of its filled states, over all its element's atoms, and its marks are the means around their 10% and 90% points. Its count includes its share of the bonds, so a formally empty shell has one too.", "What a shell has below the lowest energy that is counted, as in the 2s bands of N, O and F, is left out, so its count can be short.", "Energies are from the Fermi level, and states are counted down to −12 eV. A shell may have gaps between its marks, so its centre is a mean and needn't be a level. Weight in a distant band can pull a mark far out, and the centre too.", "Densities of states are of both spins, and are converged to about 5%, except beside narrow peaks and in dips. Those at the Fermi level are averaged over about 0.1 eV, so beside a steep edge they take in its tail.", "The rest of the states lies in shells that aren't named, such as most elements' outer s, or in no orbital, as between the atoms. Most metals' empty p shells aren't projected on, so their neighbours' counts and shares take in part of that weight.", "The d shell of Y is wide enough to take in part of the neighbours' states, so its weight in the filled states and at the Fermi level can be too high."], "structure": {"cell": {"a": 8.725, "c": 5.623}, "sites": [["Y", "2a", 0, 0, 0], ["Y", "8c", 0.0976, 0.2904, 0.4429], ["P", "8c", 0.0964, 0.2992, 0.9429], ["O", "2a", 0, 0, 0.3929]], "relaxed_in": "r²SCAN", "starting_structure": "a calculated one from the Alexandria database"}, "values": {"filled_shells": {"Y 4d": {"electrons_per_atom": 1.9, "centre_eV": -3.66, "lower_mark_eV": -9.1, "upper_mark_eV": -1.3}, "P 3p": {"electrons_per_atom": 4.0, "centre_eV": -3.08, "lower_mark_eV": -4.4, "upper_mark_eV": -2.0}, "O 2p": {"electrons_per_atom": 4.9, "centre_eV": -4.89, "lower_mark_eV": -5.3, "upper_mark_eV": -4.0}}, "states_at_the_fermi_level_per_eV_per_atom": 0.19, "mean_states_per_eV_per_atom_in_ranges_from_the_fermi_level": {"−1.5 to 0 eV": 0.083, "−0.3 to 0 eV": 0.16, "0 to 0.3 eV": 0.22, "0 to 1.5 eV": 0.36}, "shares_at_the_fermi_level_percent": {"Y 4d": 79, "P 3p": 13, "O 2p": 2, "the rest": 6}, "states_at_the_fermi_level_per_eV_per_atom_of_its_element": {"Y 4d": 0.3, "P 3p": 0.062, "O 2p": 0.035}}, "ground_state": {"method": "r²SCAN", "program": "our DFT code", "energy_above_hull_meV_per_atom": 80, "magnetic_order": "none"}, "notes_on_the_results": {"notes": ["Within 1.5 eV of the Fermi level the density of states, per eV and atom and averaged over about 0.1 eV, is highest (0.53) at the upper end of that range. Within 1.5 eV of the Fermi level it is lowest (0.012) at −1.05 eV."]}, "run_times": {"this_property": ["Our DFT code, r²SCAN single point with density of states (10 atoms, 8×8×8 k-mesh, 14×14×14 k-mesh for the density of states): 48 s on 16 vCPUs (AMD EPYC)."]}}